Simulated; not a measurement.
{"formula": "BaEr2NiO5", "space_group": "Immm", "property": "electronic permittivity and Born charges", "method": {"name": "HSE06 perturbation theory, with the ions held, on the structure from r²SCAN+U (U = 2.4 eV on Ni), in its magnetic order and averaged over that order's domains", "program": "our DFT code", "known_error": "In our tests of HSE06 on 15 magnetic insulators, beside four in which it gave no value or didn't finish, the electronic permittivity was typically 6% from the measured one, and no crystal's mean error was much over 10%, except in two compounds of Eu, whose values were 20 and 51% too high, but no tested crystal had 4f in the core."}, "notes": ["The indices and the reflectance, at normal incidence, hold well below the gap and above the vibrations, and the polarisability is by Clausius and Mossotti's relation. A single permittivity is a mean over directions, and the single index and the reflectance follow from the mean electronic permittivity. The principal indices are listed lowest first, and the birefringence is their spread.", "Tensors have x along a and y in the plane of a and b, and a Born tensor is that of the atom at its site's listed position, with a row for each direction of the field. An element's sites are numbered in the structure's order.", "The structure's stability wasn't tested in HSE06.", "The remaining notes are on the crystal's structure and ground state.", "Er is calculated as trivalent, with its 4f electrons held in the core, so their moment and levels are left out. Its PAW file is pslibrary's, regenerated with an added f projector that was set by agreement with VASP.", "In our tests on oxides of divalent Mn or Ni, the gap in r²SCAN with a U was mostly too narrow, by up to 1.8 eV.", "r²SCAN+U can choose the wrong magnetic order, or give one to a crystal that really has none."], "caution": "Some of these results are doubtful; see the notes after them.", "structure": {"cell": {"a": 3.748, "b": 5.708, "c": 11.239}, "sites": [["Ba", "2a", 0, 0, 0], ["Er", "4j", 0.5, 0, 0.297], ["Ni", "2c", 0.5, 0.5, 0], ["O", "2d", 0.5, 0, 0.5], ["O", "8l", 0, 0.2395, 0.3491]], "relaxed_in": "r²SCAN+U (U = 2.4 eV on Ni)", "starting_structure": "a measured one from the Crystallography Open Database"}, "values": {"electronic_permittivity": 4.12, "refractive_index": 2.03, "principal_refractive_indices": [2.018, 2.021, 2.049], "birefringence": 0.031, "reflectance_below_the_gap": 0.115, "electronic_polarisability_Å3_per_formula_unit": 14.6, "electronic_permittivity_tensor": [[4.08, 0, 0], [0, 4.07, 0], [0, 0, 4.2]], "born_charges_e": [{"site": "Ba", "mean": 2.85, "tensor": [[2.78, 0, 0], [0, 3.22, 0], [0, 0, 2.53]]}, {"site": "Er", "mean": 3.66, "tensor": [[3.57, 0, 0], [0, 3.54, 0], [0, 0, 3.86]]}, {"site": "Ni", "mean": 1.84, "tensor": [[1.79, 0, 0], [0, 1.58, 0], [0, 0, 2.16]]}, {"site": "O1", "mean": -2.27, "tensor": [[-2.47, 0, 0], [0, -1.73, 0], [0, 0, -2.61]]}, {"site": "O2", "mean": -2.43, "tensor": [[-2.31, 0, 0], [0, -2.54, 0.41], [0, 0.46, -2.45]]}]}, "ground_state": {"method": "r²SCAN+U", "program": "our DFT code", "energy_above_hull_meV_per_atom": 12, "magnetic_order_without_4f_moments": "antiferromagnetic"}, "notes_on_the_results": {"notes": ["The field's k-mesh was a little too coarse. So HSE06's response is corrected by half of the change that PBEsol+U shows from that mesh to a converged one, since HSE06's electronic permittivity changed by about that share in our tests. Uncorrected, the mean electronic permittivity is 4.09."]}, "run_times": {"this_property": ["Our DFT code, HSE06 single point (18 atoms, 16 k-points, spin-polarised): 2.7 min on 16 vCPUs (Intel Xeon).", "Our DFT code, HSE06 DFPT permittivity and Born charges with their ground state (18 atoms, 16 k-points, spin-polarised): 14 min on 16 vCPUs (AMD EPYC).", "Our DFT code, PBEsol+U single point (18 atoms, 36 k-points, spin-polarised): 14 s on 4 vCPUs (AMD EPYC).", "Our DFT code, PBEsol+U single point (18 atoms, 180 k-points, spin-polarised): 29 s on 16 vCPUs (Intel Xeon).", "Our DFT code, PBEsol+U single point with band energies, 2 runs (18 atoms, 180 k-points, spin-polarised): 32 s (bands at 20 k-points) and 65 s (bands at 89 k-points) on 16 vCPUs (Intel Xeon).", "Our DFT code, PBEsol+U DFPT permittivity and Born charges with their ground state, 2 runs (18 atoms, spin-polarised): 29 s (16 k-points) and 5.8 min (4×4×4 k-mesh, 4×4×4 k-mesh for the field's response in a reduced basis) on 16 vCPUs.", "Together these used 6.6 vCPU-hours."]}}